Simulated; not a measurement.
{"defect": "a dangling bond on N, backed by two Si", "passivant": "H", "place": "4.1 Å into the amorphous Si₃N₄ from interface 2, Si(001) under Si₃N₄", "stack": "Si₃N₄ on Si(001)", "series": ["one dangling bond's passivants (at H138, a dangling bond on N, backed by two Si) in a stack of Si₃N₄ on Si(001), by the passivant", "H on the dangling bonds in a stack of Si₃N₄ on Si(001)"], "model": "The clean cell has 253 atoms and is 11.5 × 11.5 Å in the plane. It repeats 19 Å of Si and 10 Å of amorphous Si₃N₄, with no vacuum. In the plane the Si has r²SCAN's lattice constant (a = 5.444 Å). The film is one small network of about 2.9 g/cm³, which stands in for the glass. 12% of its atoms are H, which its band edges and permittivity leave out. The channel's atoms with one, two and three bonds to N number 1, 6 and 2 at interface 1, and 2, 5 and 3 at interface 2. The cell has one twofold N atom and one fourfold N atom. The cell is one of 48 networks that were annealed by switching bonds under a model of springs, with 18 H atoms on chosen sorts of site. The learned potential PET-MAD relaxed the lowest, and r²SCAN chose among eight for a low energy, a clean gap, a small field in the channel and a usual density. The cell was aged until 47 anneals and pushes with PET-MAD proposed nothing that r²SCAN put 0.01 eV lower. r²SCAN then relaxed its atoms and its period. A real interface has many local structures, and this is only one.", "method": "Plane-wave PAW DFT in our DFT code, with waves that fade out about a cutoff of 510 eV and end at 561, the one k-point (¼, ¼, ¼) and 0.01 eV of Gaussian smearing. The meta-GGA r²SCAN and the screened hybrid HSE06 each relaxed all the atoms, at a fixed lattice. The learned potential PET-MAD, which knows no charge, relaxed 11 starts of the bare defect and 14 with the passivant, and proposed their forms. Rough neutral single points, and then the relaxed states' orbitals, suggested which charges could be stable with the Fermi level between about -1.5 and 2.7 eV on HSE06's scale below. No charge past ±4 was tried, nor past ±2 in a cell that differs from the clean one only by an O atom or an added H. r²SCAN relaxed the likeliest forms, and any that were built by rule, with the charge +1, 0 or −1 when bare and 0 with the passivant. In each charge that the passivated one held, it also relaxed any new form among the lowest two that another learned potential found from those forms and 32 or more distortions. HSE06 relaxed the lowest of them, and further starts. Each charge's lowest state was then solved again with a free spin and a search for lower electronic states. A charge counts only if it stays at the defect, and its periodic images are removed by this study's own solution of Komsa and Pasquarello's model for layered dielectrics. The single points are only of the charges that HSE06 holds. So small a cell can't show a shallow level. A layer's band edges are calculated apart, in the same functional on a k-mesh, and lined up by the potential at its inner atoms. They are the bulk material's, and lack a thin layer's confinement, though a monolayer's are those of the lone sheet. A crystal's have r²SCAN's shift from spin–orbit coupling, which nothing else has, and a glass's lie in the tails of its bands. No energy has vibrations or temperature.", "known_errors": "Against 10 measured activation energies of H₂'s reaction with dangling bonds and of the H's loss, with zero-point terms, HSE06 was 0.35 eV off on average (16% of their size). That missed our marks, but beat predicting no change between like cases. The others' mean misses were: HISS 0.36 eV (17%), r²SCAN 0.39 eV (18%). At the Si and Ge of a channel, its barriers counted from H₂ in the gas were on average 0.33 eV too low (21%), and its energies to free an H atom 0.48 eV too high (18%). Some of the measured barriers count from H₂ dissolved in the oxide, which could move that first error by 0.1 eV (6%) either way. Those are all in Si, SiGe, SiC or SiO₂, and no other material's, passivant's or step's energy was checked. r²SCAN's anharmonic X–H stretches were on average 2.6% from 12 measured ones, some of them on free surfaces. That failed our check, as it did no better between like cases than predicting no change. Against 10 measured levels of dangling bonds at Si and SiC under SiO₂, HSE06 was 0.58 eV off on average (28% of the gap). That failed our check, as it did no better between like cases than predicting no change. On Si its +1/0 levels were on average 0.31 eV too low (28%), and its 0/−1 levels 0.13 eV too high (12%). On SiC those of a C adatom over a second-layer C, which may not be the measured centre, were 2.01 eV too high (62%). Against 46 measured levels of main-group defects in bulk crystals, placed in the middle of such stacks' channels, HSE06 gave a value for 43, and was 0.13 eV off on average (7% of the gap). That missed our marks, but beat predicting no change between like cases. Against 24 measured levels of transition metals placed likewise, HSE06 was 0.18 eV off on average (13% of the gap). That passed our check. Against 9 measured levels in insulators, which are less surely assigned, HSE06 gave a value for 7, and was 0.54 eV off on average (8% of the insulator's calculated gap), mostly too low. That missed our marks, but beat predicting no change between like cases. Against 36 measured valence offsets at insulators, HSE06 was 0.73 eV off on average (36% of their size), mostly too low. That missed our marks, but beat predicting no change between like cases. HSE06's isotropic hyperfine couplings were a median of 22% from 9 measured ones. That missed our marks, but beat predicting no change between like cases. This stack's HSE06 barrier for holes from Si into amorphous Si₃N₄, as a mean over its interfaces, is 0.43 eV (23%) under the median of 5 laboratories' measurements. This stack's HSE06 barrier for electrons from the valence edge of Si into amorphous Si₃N₄, as a mean over its interfaces, is 0.20 eV (6%) under one laboratory's measurement. At the nitride's K centre (a dangling bond on Si with three N behind it), HSE06 had the neutral's spin on that Si, as measured, at 6 of 6 sites, and the measured negative U at 2 of 6 sites (with no value at 1). The mean of its two levels was 1.22 eV too low (27% of the gap). This is no independent check. A 4×4 k-mesh moved r²SCAN's formation energies of seven defects by up to 0.03 eV (about 1%) in a stack on Si that is 12 Å wide, and a Si vacancy's by 0.18 eV (about 5%) in one of 11 Å. The search for forms had one round unless the method says two, and it can miss a lower one, above all in a glass. After one round, a harder search put some charge over 0.1 eV lower in r²SCAN in 18 of 70 random defects, by 0.55 eV on average (19% of those formation energies) and up to 1.3. After two, a third round did so in 8 of 50 others, by 0.47 eV on average (23% of those formation energies) and up to 1.0. A state with fewer than two unpaired electrons had our DFT code's light search for lower electronic states, and its standard one lowered none of 180 such states. In 139 defects, VASP's r²SCAN levels on the same structures differed by 0.02 eV on average (0.8% of the first layer's HSE06 gap). In 73 cases drawn at random, a wider search from another seed found a passivated form over 0.1 eV lower in r²SCAN for 21, by up to 3.44 eV (74% of its binding energy). In 69 cases, VASP's r²SCAN binding energy on the same structures differed by 0.03 eV on average (0.5%).", "notes": ["The passivated site is the clean stack's own, which was built round this H.", "In each charge the search preferred forms in which the passivant stays as a cap on that atom. One with other bonds can be lower.", "The lone interstitial: In HSE06's charge +1 it brings the new bonds N139–Si178 and N215–H254. In HSE06's charge −1 it brings the new bond Si176–H254.", "Bare: The defect may have further levels in its own layer's wider gap, since a charge whose orbital lies in the bands of Si can't be kept on it here.", "Bare: A level within about 1 eV of an edge of amorphous Si₃N₄ may be that of a carrier which the glass traps by itself, beside the defect.", "Bare: At a level outside the gap of Si, one of the two charges would in time give its carrier to those bands. It stays at the defect here, since this thin cell's gap is wider or its own atoms hold it.", "With the passivant: No other charge was run, as no form had an orbital at the defect that could take one in that range. This cell can't show a shallow level.", "With the passivant: The defect may have further levels in its own layer's wider gap, since a charge whose orbital lies in the bands of Si can't be kept on it here."], "conventions": "Edges, levels and orbitals count from each functional's own valence edge of Si, where that layer comes nearest to the bare defect, though a lone interstitial inside that layer counts from the edge at its own place. A built-in field makes that edge vary with depth, which moves any energy that changes the charge. A binding energy is what it takes to remove the passivant, and a reaction energy is negative where passivation gives energy off. An energy at an edge or at mid-gap has the Fermi level there in Si, and each defect in its lowest held charge. Atoms keep their numbers in the clean stack, added ones follow those, and z runs across the layers. Each near atom is at its periodic image nearest the defect, so a bond may cross the cell's edge. An IAO charge is an atom's charge in our DFT code's intrinsic atomic orbitals.", "band_edges_eV": {"HSE06": {"Si": {"valence": 0.0, "conduction": 1.13}, "amorphous Si₃N₄": {"valence": -1.52, "conduction": 2.92}}, "HISS": {"Si": {"valence": 0.0, "conduction": 1.41}, "amorphous Si₃N₄": {"valence": -1.81, "conduction": 3.46}}, "TASK": {"Si": {"valence": 0.0, "conduction": 1.0}, "amorphous Si₃N₄": {"valence": -1.43, "conduction": 3.08}}, "r²SCAN": {"Si": {"valence": 0.0, "conduction": 0.76}, "amorphous Si₃N₄": {"valence": -1.18, "conduction": 2.38}}, "G₀W₀ from HSE06, in the bulk crystal, on HSE06's scale, with no like correction to the defect's levels": {"known_error": "G₀W₀'s edges aren't shown to be better than the hybrids'. It has no vertex terms or vibrations, its gap of Si is 1.41 eV, or 26% over the 1.12 measured at room temperature, and a start from r²SCAN made seven crystals' gaps 6 to 15% narrower.", "Si": {"valence": -0.55, "conduction": 0.86}}}, "binding_energy_eV": {"against a free H atom": {"with both in charge 0": {"HSE06": 4.6, "HISS": 4.73}, "at the valence edge": {"HSE06": 4.32, "HISS": 4.61, "r²SCAN": 3.99}, "at mid-gap": {"HSE06": 3.75, "HISS": 3.9, "r²SCAN": 3.61}, "at the conduction edge": {"HSE06": 3.19, "HISS": 3.2, "r²SCAN": 3.23}}, "against interstitial H, as found at one place 4.3 Å into the amorphous Si₃N₄": {"at the valence edge, where HSE06 gives that the charge +1": {"HSE06": 1.56, "r²SCAN": 1.51}, "at mid-gap, where HSE06 gives that the charge +1": {"HSE06": 1.56, "r²SCAN": 1.51}, "at the conduction edge, where HSE06 gives that the charge −1": {"HSE06": 1.39, "r²SCAN": 1.39}}}, "reaction_energy_at_mid-gap_eV": {"exchanging atoms with H₂ molecules": {"HSE06": -1.49, "HISS": -1.64, "r²SCAN": -1.28}}, "effect on the gap of Si": {"bare, it has the charge −1 across the gap, as a fixed charge or an ionised acceptor; with the passivant, it is neutral across the gap": ["HSE06", "HISS", "r²SCAN"]}, "lowest_held_charges_as_the_Fermi_level_rises_through_that_gap": {"bare": {"HSE06": ["−1"], "HISS": ["−1"], "TASK": ["−1"], "r²SCAN": ["−1"]}, "passivated": {"HSE06": ["0"], "HISS": ["0"], "r²SCAN": ["0"]}}, "charge_transition_levels_eV": {"bare": {"+1/0": {"HSE06": -0.65, "HISS": -0.64, "TASK": -1.48}, "0/−1": {"HSE06": -0.28, "HISS": -0.12, "TASK": -0.64}}, "passivated": "No deep level was found."}, "agreement_of_the_functionals": {"spread_of_the_binding_energy_at_mid-gap": "0.29 eV, or 8% of HSE06's binding energy", "all_give_the_reaction_with_the_elements_one_sign": true, "all_give_one_effect_on_the_gap": true}, "bare_at_mid-gap_in_HSE06": [{"charge": "−1", "net_spin_moment_mu_B": 0, "atoms": [{"atom": "N137", "bonds_angstrom": {"Si156": 1.612, "Si180": 1.63}, "bond_angles_degrees": [117.2], "iao_charge": -1.17, "iao_charge_in_the_clean_stack": -1.03}], "largest_move_of_a_host_atom_angstrom": {"within 5 Å": 0.12, "beyond": 0.12}, "localised_orbitals": [{"eV": -1.32, "spin": "both", "filling": 1.0, "share_on_the_near_atoms": 0.51, "largest_shares": {"N137": 0.26}}, {"eV": -0.76, "spin": "both", "filling": 1.0, "share_on_the_near_atoms": 0.51, "largest_shares": {"N137": 0.31, "N210": 0.06}}], "included_correction_for_periodic_images_eV": 0.11}], "passivated_in_HSE06": [{"charge": "0", "net_spin_moment_mu_B": 0, "atoms": [{"atom": "N137", "bonds_angstrom": {"H138": 1.015, "Si156": 1.668, "Si180": 1.708}, "bond_angles_degrees": [107.6, 115.1, 120.8], "iao_charge": -1.03, "iao_charge_in_the_clean_stack": -1.03}, {"atom": "H138", "bonds_angstrom": {"N137": 1.015}, "iao_charge": 0.31, "iao_charge_in_the_clean_stack": 0.31}], "distances_across_the_defect_angstrom": {"N137–H138": 1.01}, "largest_move_of_a_host_atom_angstrom": {"within 5 Å": 0.01, "beyond": 0.01}, "included_correction_for_periodic_images_eV": 0.0, "near_atoms_angstrom": {"H138": [-0.38, -0.26, 0.22], "N137": [0.38, 0.26, -0.22], "Si180": [1.85, -0.34, 0.42], "Si156": [0.12, 1.9, -0.39], "N210": [-0.59, -1.45, 1.58], "N240": [-0.16, -2.48, -1.11], "N249": [1.83, -0.2, 2.16], "Si172": [-0.54, -2.78, 0.51], "N197": [2.09, -2.01, 0.05], "N129": [-1.23, 2.42, -1.28], "Si173": [0.43, -0.97, 2.84], "N207": [0.41, 2.91, 0.99], "N204": [1.42, 2.55, -1.21], "Si177": [1.52, -2.42, -1.5], "N232": [3.23, 0.41, -0.41], "Si168": [-1.29, -2.05, -2.29], "Si123": [-2.23, -1.81, 1.92], "N230": [2.1, -1.15, -2.52], "N216": [-3.26, 0.89, -0.91]}}], "hydrogen's_vibrations_in_r²SCAN": {"charge": "0", "stretches_with_only_that_bond's_atoms_moving_per_cm": [{"bond": "N137–H138", "length_angstrom": 1.016, "with_H": {"harmonic": 3394, "anharmonic_fundamental": 3194}, "with_D": {"harmonic": 2480, "anharmonic_fundamental": 2373}}], "harmonic_modes_of_its_H_with_all_other_atoms_held_per_cm": [592, 1121, 3294], "their_zero_point_energy_eV": {"H": 0.31, "D": 0.22}}, "run_times": ["r²SCAN relaxation in our DFT code, 36 runs (252 to 254 atoms): 48 to 472 s each on 16 vCPUs (AMD EPYC, AMD EPYC 9755, Intel Xeon, Intel Xeon 6975P-C).", "search of the defect's forms with the learned potential PET-MAD, 4 runs (252 to 254 atoms): 155 to 314 s each on 16 vCPUs (AMD EPYC).", "r²SCAN single point with a search for lower states in our DFT code, 7 runs (252 to 254 atoms): 81 to 457 s each on 16 vCPUs (AMD EPYC, AMD EPYC 9755, Intel Xeon, Intel Xeon 6975P-C).", "r²SCAN rough single points on the proposed forms in our DFT code, 8 runs (252 to 254 atoms): 58 to 171 s each on 16 vCPUs (AMD EPYC, Intel Xeon).", "HSE06 relaxation in our DFT code, 10 runs (252 to 254 atoms): 264 to 1,405 s each on 16 vCPUs (AMD EPYC, AMD EPYC 9R45, Intel Xeon).", "HSE06 single point with a search for lower states in our DFT code, 8 runs (252 to 254 atoms): 389 to 1,563 s each on 32 vCPUs (AMD EPYC, AMD EPYC 9755, Intel Xeon).", "HISS single point with a search for lower states in our DFT code, 5 runs (252 to 253 atoms): 376 to 1,567 s each on 32 vCPUs (AMD EPYC, AMD EPYC 9755).", "TASK single point with a search for lower states in our DFT code, 4 runs (252 to 253 atoms): 80 to 327 s each on 16 vCPUs (AMD EPYC, Intel Xeon, Intel Xeon 6975P-C).", "relaxations with a learned potential, and not DFT, 7 runs (253 to 254 atoms): 4 to 14 s each on one shared H100.", "r²SCAN displacements of hydrogen in our DFT code (253 atoms): 713 s on 16 vCPUs (AMD EPYC 9755)."]}